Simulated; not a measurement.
{"formula": "La8AsTe4S3", "space_group": "R-3m", "property": "electric field gradients and quadrupole couplings", "method": {"name": "r²SCAN+rVV10", "program": "dft", "known_error": "In our tests on 74 crystals, 83 quadrupole couplings of various elements lay typically 10% from the measured ones, and within 25% four times in five, though small ones can be far off."}, "notes": ["The gradients are for atoms at rest. Vzz is the tensor's principal value of largest size. A coupling is the size of eQVzz/h, for the isotope's tabulated quadrupole moment Q (Stone, IAEA, INDC(NDS)-0833, 2021). A site's number counts its element's sites in the structure's order.", "Spin–orbit coupling is left out, which can move the gradients at and beside Te. In our tests it moved some heavy elements' by next to nothing, and Bi's in Bi₂Se₃ by over half."], "caution": "Some of these results are doubtful; see the notes after them.", "values": {"sites": {"La1": {"Vzz_1e21_V_per_m2": 0.26, "asymmetry": 0.0, "isotope": "139La", "quadrupole_coupling_size_MHz": 1.28, "highest_NQR_line_MHz": 0.275}, "La2": {"Vzz_1e21_V_per_m2": -3.9, "asymmetry": 0.06, "isotope": "139La", "quadrupole_coupling_size_MHz": 19.4, "highest_NQR_line_MHz": 4.16}, "As": {"Vzz_1e21_V_per_m2": 0.5, "asymmetry": 0.0, "Vzz_axis": "along c", "isotope": "75As", "quadrupole_coupling_size_MHz": 3.78, "highest_NQR_line_MHz": 1.89}, "Te1": {"Vzz_1e21_V_per_m2": 1.67, "asymmetry": 0.0}, "Te2": {"Vzz_1e21_V_per_m2": 2.74, "asymmetry": 0.73}, "S": {"Vzz_1e21_V_per_m2": 0.27, "asymmetry": 0.54, "isotope": "33S", "quadrupole_coupling_size_MHz": 0.454, "highest_NQR_line_MHz": 0.238}}}, "structure": {"cell": {"a": 8.672, "c": 22.018}, "sites": [["La", "6c", 0, 0, 0.2629], ["La", "18h", 0.1648, 0.8352, 0.5951], ["As", "3a", 0, 0, 0], ["Te", "3b", 0, 0, 0.5], ["Te", "9d", 0.5, 0, 0.5], ["S", "9e", 0.5, 0, 0]], "relaxed_in": "r²SCAN+rVV10", "starting_structure": "a calculated one from the Alexandria database"}, "ground_state": {"method": "r²SCAN+rVV10", "program": "dft", "energy_above_hull_meV_per_atom": 5, "magnetic_order": "none"}, "notes_on_the_results": {"notes": ["At As, a coarser mesh of k-points changes the gradient by 16%.", "By Löwdin's projections, As's p orbital along the axis of Vzz holds 1.31 electrons, and the two across it 1.28 each on average. These counts move charge from anions to cations, so they compare only between sites with like neighbours, and to about 0.03 electron. In our tests an imbalance of under 0.2 electron followed the gradient poorly.", "At La1, La2, Te1, Te2 and S, a coarser mesh of k-points may change the gradient by up to a quarter, or by 0.04 × 10²¹ V/m² where it is small."]}, "run_times": {"this_property": ["r²SCAN+rVV10 single point with electric field gradients, 2 runs (16 atoms): 18 s (6×6×6 k-mesh) and 23 s (432 k-points) on 16 vCPUs (AMD EPYC).", "r²SCAN+rVV10 single point (16 atoms, 448 k-points): 28 s on 16 vCPUs (AMD EPYC).", "Together these used 18 vCPU-minutes."]}}